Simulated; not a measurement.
{"material": "amorphous SiO₂/largely crystalline HfO₂ with an oxide layer of 75% Sr and 25% Pr", "family": "dipole layers between amorphous silica and largely crystalline hafnia", "design": {"dopant": "Sr", "codopant": "Pr", "share": 25}, "added_cations_1e14_per_cm2": {"Pr": 1.81, "Sr": 5.44}, "method": "Learned potentials made this structure. NEP89 quenched the two films, and PET-MAD relaxed them, and then, with every mass set to 25 u, melted the middle of the stack at 5000 K, held it at 3200 K for 4.5 ps, cooled it to 1400 K in 9 ps and then to 100 K, and relaxed it. r²SCAN in our DFT code at 500 eV (PAW, Γ point, dipole correction) then relaxed it for up to 12 steps, towards 0.12 eV/Å. Atoms tagged 0 stayed where the potentials put them, and those tagged 2 moved as one body. The undoped stacks' and crystalline oxides' values were calculated beforehand in our DFT code, with the same PAW files. A threshold shift is the vacuum step of a blank, which is the same stack with a layer of HfO₂, less this stack's. The learned potential is poor for open 4f shells, so it melted La in place of Pr, and only the DFT relaxation tells the two apart. There Pr is trivalent, with its 4f electrons held in the core, so their levels are left out of the gap.", "check_against_measurements": "This method missed its check: for six elements, differences between mean shifts were 0.32 V off, where 0.25 was allowed and predicting no change gives 0.44. That supports a large change's direction, and not its size. The other quantities are unchecked. No measured shift was compared for Pr. Measured with Sr alone, in other stacks: the most negative of five caps of unknown dose (Kirsch et al., Applied Physics Letters, 2008), whose shifts were 0.25 to 0.6 V in size (Sivasubramani et al., VLSI Symposium 2007).", "limits": "There is no silicon channel, gate metal or fixed charge, and the layer was put at the interface by hand. The potentials have no explicit long-range electrostatics. PET-MAD's energies favour large dipoles more than r²SCAN's do, so it probably exaggerates differences between layers. The slab's free faces can set its gap. The melt's height is fixed by an assumed volume for each oxide, which the added thickness mostly repeats.", "note": "This is one small glass. Its step scatters from glass to glass by 0.6 to 1.2 V, depending on the layer, so only the mean of many is a prediction. A state's shares are as our DFT code divides it among the atoms, and another division would give other shares.", "caution": "Some of these results are doubtful; see the notes after them.", "zero_of_the_shifts": "The blank only adds HfO₂ to HfO₂, which should shift nothing, yet its vacuum step lies 0.26 ± 0.05 V from that of the stack with no layer, for an unknown cause. So the zero of these shifts is unsure by about that much, and those from the blank were mostly more negative than the measured ones.", "threshold_shift_of_all_cells_V": {"mean": -0.888, "standard_error": 0.077, "cells": 127, "mean_from_the_stack_with_no_layer": -0.621}, "r2SCAN": {"vacuum_step_hafnia_less_silica_eV": -0.952, "slab_gap_eV": 3.916, "highest_filled_state_shares": {"O": 0.92, "Si": 0.01, "Hf": 0.06, "Sr": 0.01, "Pr": 0.0}, "lowest_empty_state_shares": {"O": 0.39, "Si": 0.0, "Hf": 0.61, "Sr": 0.0, "Pr": 0.0}, "threshold_shift_V": -0.324, "largest_force_left_eV_per_angstrom": 0.091, "dopants": {"Pr": {"effective_coordination_number": 6.27, "oxygen_bond_angstrom": 2.434, "share_of_its_oxygens_on_Si": 0.46, "share_of_its_oxygens_on_Hf": 0.77}, "Sr": {"effective_coordination_number": 5.5, "oxygen_bond_angstrom": 2.527, "share_of_its_oxygens_on_Si": 0.7, "share_of_its_oxygens_on_Hf": 0.53}}, "Si_O_Si_bridges": 39, "oxygens_on_one_Si": 18, "O_O_bonds": 0}, "structure_from_the_learned_potentials": {"cell_angstrom": [10.5, 10.5, 29.0], "elements": "O O O O O O Si O Si Si Si O O O O O Si Si Si O O O O O O Si Si Si O O O Si O O O O Si O O O O Si O O O O Si Si O O Si Si O O Si O O O O O Si Si Si Si O O O Si O O O Si O O Hf O O Hf Hf Hf O O O Hf O O O O Hf O O O Hf O O Hf O O O O Hf O Hf O O Hf O O O O O O Hf Hf Hf O Hf Hf O O O Hf Hf O Hf O O O Hf O Hf O O O O O O O O Hf Hf O O Hf Sr O O Sr O Sr O Pr O O O Pr O Sr Sr O Sr", "tags": "01000110010010111010110110011101111010000110111101110000110000011010101022221112112112212212212122211122122221112211111112221112121121212122221111111111111111111", "positions_angstrom": [[2.609, 7.785, 8.227], [8.202, 6.066, 12.459], [5.663, 5.964, 8.444], [4.306, 8.141, 6.279], [8.296, 1.01, 6.116], [6.762, 8.209, 11.885], [7.718, 1.281, 13.96], [8.242, 5.737, 7.439], [5.286, 4.387, 8.378], [10.016, 8.899, 16.871], [10.488, 8.053, 6.393], [6.395, 3.799, 7.368], [8.995, 9.857, 17.811], [2.153, 3.563, 5.659], [5.05, 4.074, 9.99], [9.83, 0.214, 10.857], [1.565, 5.398, 11.037], [8.825, 5.439, 5.953], [1.25, 7.799, 9.107], [3.838, 4.085, 7.716], [4.329, 1.321, 9.717], [9.791, 2.703, 9.876], [0.274, 1.742, 5.949], [5.254, 5.149, 12.528], [4.638, 9.646, 12.423], [6.728, 1.001, 6.446], [0.624, 3.317, 6.193], [2.079, 5.315, 15.192], [7.744, 6.873, 9.775], [7.482, 2.65, 13.132], [6.477, 1.127, 8.074], [5.496, 0.434, 9.192], [0.548, 5.201, 12.234], [6.421, 10.4, 10.474], [4.025, 2.171, 14.43], [6.797, 8.0, 7.463], [0.794, 3.132, 9.219], [1.538, 8.068, 5.875], [9.853, 0.628, 8.143], [2.889, 5.972, 6.204], [6.051, 10.086, 6.022], [0.002, 9.295, 11.38], [1.305, 1.559, 9.415], [4.785, 4.361, 5.299], [2.068, 6.562, 14.215], [1.639, 4.024, 10.174], [2.852, 2.746, 13.53], [10.207, 1.113, 9.598], [9.567, 6.902, 5.655], [10.079, 9.198, 15.293], [6.182, 9.751, 11.948], [7.977, 7.22, 11.372], [9.976, 4.324, 5.623], [4.895, 9.647, 8.343], [7.15, 6.618, 8.256], [6.222, 2.207, 5.462], [0.79, 9.504, 12.749], [1.144, 9.051, 10.175], [7.487, 4.775, 5.19], [0.604, 3.731, 7.747], [3.409, 4.463, 6.182], [5.507, 8.925, 7.025], [6.265, 3.812, 5.748], [4.341, 4.471, 11.422], [1.027, 6.513, 10.012], [0.049, 7.833, 8.045], [3.469, 3.203, 12.062], [2.859, 7.511, 6.643], [9.385, 8.146, 11.465], [9.984, 9.557, 6.044], [6.947, 0.018, 13.201], [9.77, 0.587, 6.536], [8.942, 3.611, 21.796], [1.949, 8.862, 21.803], [7.193, 10.276, 22.282], [3.693, 1.216, 23.81], [0.22, 4.772, 20.096], [5.523, 3.726, 19.528], [1.701, 3.204, 19.743], [5.444, 2.363, 23.384], [0.649, 5.358, 16.029], [9.195, 4.055, 14.797], [3.698, 8.907, 23.761], [6.94, 1.469, 17.583], [3.41, 5.091, 16.098], [1.946, 6.14, 21.994], [7.195, 6.467, 23.806], [7.313, 4.863, 20.074], [7.194, 5.026, 22.28], [1.945, 3.612, 21.799], [0.9, 9.505, 17.536], [5.447, 3.609, 21.797], [3.694, 10.275, 22.285], [7.153, 2.353, 19.515], [8.944, 8.86, 21.8], [10.094, 3.494, 16.439], [0.196, 6.466, 23.808], [5.443, 0.889, 21.996], [7.195, 1.217, 23.806], [0.06, 10.102, 20.058], [8.945, 8.815, 19.724], [9.015, 2.21, 17.777], [8.943, 2.364, 23.381], [3.696, 3.658, 23.755], [8.985, 4.773, 17.936], [1.947, 7.611, 23.386], [1.945, 0.89, 21.995], [0.194, 1.218, 23.808], [3.696, 6.465, 23.806], [0.483, 1.697, 16.185], [3.872, 10.096, 20.185], [3.583, 3.989, 19.953], [0.194, 10.277, 22.284], [3.695, 5.026, 22.28], [0.153, 0.848, 18.36], [5.405, 2.72, 17.711], [0.432, 5.976, 18.223], [7.322, 6.066, 18.133], [7.34, 10.09, 20.212], [10.408, 7.413, 19.588], [1.58, 1.752, 13.119], [5.445, 7.612, 23.382], [1.945, 2.363, 23.384], [0.194, 8.908, 23.759], [0.773, 0.262, 14.532], [1.116, 3.879, 17.914], [9.629, 7.339, 17.116], [8.944, 0.887, 21.993], [4.389, 6.674, 16.986], [5.443, 8.86, 21.797], [5.569, 9.306, 19.493], [7.266, 7.767, 19.107], [5.445, 6.138, 21.991], [2.026, 1.479, 18.699], [7.192, 8.909, 23.756], [10.404, 2.168, 19.96], [7.195, 3.66, 23.758], [4.44, 8.001, 18.531], [0.192, 3.659, 23.755], [0.194, 5.027, 22.281], [8.945, 7.612, 23.385], [8.945, 6.139, 21.994], [5.443, 5.42, 18.498], [8.879, 3.446, 19.649], [4.085, 7.284, 13.149], [3.157, 5.678, 11.271], [6.472, 6.223, 16.388], [3.096, 2.45, 16.665], [2.225, 6.692, 18.016], [4.822, 10.251, 15.061], [5.841, 10.396, 17.818], [9.763, 3.228, 12.719], [1.971, 3.86, 14.389], [9.343, 1.125, 13.893], [7.123, 1.319, 15.513], [2.178, 8.659, 19.364], [4.474, 7.871, 15.486], [10.165, 6.932, 13.986], [2.876, 0.546, 11.237], [2.487, 0.02, 15.26], [6.78, 4.706, 14.242]]}, "structure_after_r2SCAN": {"cell_angstrom": [10.5, 10.5, 29.0], "elements": "O O O O O O Si O Si Si Si O O O O O Si Si Si O O O O O O Si Si Si O O O Si O O O O Si O O O O Si O O O O Si Si O O Si Si O O Si O O O O O Si Si Si Si O O O Si O O O Si O O Hf O O Hf Hf Hf O O O Hf O O O O Hf O O O Hf O O Hf O O O O Hf O Hf O O Hf O O O O O O Hf Hf Hf O Hf Hf O O O Hf Hf O Hf O O O Hf O Hf O O O O O O O O Hf Hf O O Hf Sr O O Sr O Sr O Pr O O O Pr O Sr Sr O Sr", "tags": "01000110010010111010110110011101111010000110111101110000110000011010101022221112112112212212212122211122122221112211111112221112121121212122221111111111111111111", "positions_angstrom": [[2.609, 7.785, 8.227], [8.528, 6.01, 12.303], [5.663, 5.964, 8.444], [4.306, 8.141, 6.279], [8.296, 1.01, 6.116], [6.957, 8.128, 11.872], [8.115, 1.25, 13.716], [8.242, 5.737, 7.439], [5.286, 4.387, 8.378], [10.392, 9.001, 16.553], [10.488, 8.053, 6.393], [6.395, 3.799, 7.368], [9.48, 10.096, 17.441], [2.153, 3.563, 5.659], [5.188, 3.998, 9.959], [9.875, 0.312, 10.803], [1.865, 5.422, 10.944], [8.825, 5.439, 5.953], [1.264, 7.833, 9.088], [3.838, 4.085, 7.716], [4.49, 1.209, 9.926], [9.993, 2.774, 9.898], [0.274, 1.742, 5.949], [5.581, 5.196, 12.41], [4.978, 9.69, 12.311], [6.728, 1.001, 6.446], [0.624, 3.317, 6.193], [2.537, 5.486, 14.967], [7.799, 6.825, 9.732], [7.812, 2.647, 12.961], [6.477, 1.127, 8.074], [5.59, 0.371, 9.216], [0.911, 5.092, 12.157], [6.7, 10.252, 10.294], [4.175, 2.136, 14.359], [6.797, 8.0, 7.463], [0.987, 3.157, 9.183], [1.538, 8.068, 5.875], [9.853, 0.628, 8.143], [2.889, 5.972, 6.204], [6.051, 10.086, 6.022], [0.048, 9.372, 11.22], [1.43, 1.567, 9.323], [4.785, 4.361, 5.299], [2.478, 6.582, 13.841], [1.919, 4.107, 9.985], [3.02, 2.798, 13.491], [10.325, 1.168, 9.542], [9.567, 6.902, 5.655], [10.336, 9.122, 14.973], [6.496, 9.714, 11.808], [8.157, 7.177, 11.281], [9.976, 4.324, 5.623], [4.895, 9.647, 8.343], [7.15, 6.618, 8.256], [6.222, 2.207, 5.462], [0.913, 9.504, 12.529], [1.161, 9.179, 10.0], [7.487, 4.775, 5.19], [0.604, 3.731, 7.747], [3.409, 4.463, 6.182], [5.507, 8.925, 7.025], [6.265, 3.812, 5.748], [4.578, 4.53, 11.385], [1.172, 6.611, 10.101], [0.049, 7.833, 8.045], [3.651, 3.375, 12.102], [2.859, 7.511, 6.643], [9.485, 8.185, 11.262], [9.984, 9.557, 6.044], [7.342, -0.002, 12.972], [9.77, 0.587, 6.536], [9.666, 3.798, 21.367], [2.673, 9.049, 21.374], [7.916, 10.462, 21.852], [4.416, 1.403, 23.381], [0.945, 4.869, 19.714], [6.288, 3.796, 19.113], [2.361, 3.216, 19.362], [6.168, 2.55, 22.955], [1.144, 5.683, 15.838], [9.691, 4.159, 14.563], [4.421, 9.094, 23.332], [7.694, 1.424, 17.3], [3.971, 5.285, 15.71], [2.669, 6.327, 21.564], [7.919, 6.653, 23.377], [8.041, 5.007, 19.664], [7.917, 5.212, 21.851], [2.668, 3.799, 21.37], [1.366, 9.557, 17.042], [6.171, 3.796, 21.368], [4.417, 10.462, 21.856], [7.885, 2.44, 19.202], [9.667, 9.046, 21.371], [10.818, 3.622, 16.049], [0.919, 6.653, 23.379], [6.166, 1.075, 21.567], [7.918, 1.404, 23.377], [0.733, 10.215, 19.614], [9.621, 8.898, 19.328], [9.698, 2.375, 17.375], [9.667, 2.55, 22.952], [4.419, 3.844, 23.326], [9.691, 4.91, 17.584], [2.67, 7.798, 22.957], [2.668, 1.076, 21.566], [0.917, 1.404, 23.379], [4.42, 6.651, 23.377], [1.068, 1.671, 15.847], [4.539, 10.278, 19.796], [4.309, 3.717, 19.267], [0.918, 10.463, 21.855], [4.418, 5.212, 21.851], [0.779, 0.978, 17.91], [6.326, 2.887, 17.259], [1.083, 6.104, 17.986], [8.025, 6.23, 17.773], [8.045, 10.246, 19.776], [11.189, 7.554, 19.347], [1.743, 1.882, 12.984], [6.169, 7.799, 22.953], [2.668, 2.549, 22.955], [0.917, 9.095, 23.33], [1.11, 0.2, 14.305], [1.825, 3.984, 17.547], [9.959, 7.54, 17.132], [9.668, 1.074, 21.564], [4.972, 6.786, 16.767], [6.166, 9.047, 21.368], [6.226, 9.404, 19.162], [7.868, 7.866, 18.868], [6.169, 6.324, 21.562], [2.663, 1.502, 18.243], [7.915, 9.095, 23.327], [11.064, 2.256, 19.551], [7.918, 3.846, 23.329], [5.041, 8.102, 18.285], [0.915, 3.846, 23.326], [0.918, 5.214, 21.852], [9.668, 7.799, 22.956], [9.669, 6.326, 21.565], [6.1, 5.532, 18.174], [9.563, 3.566, 19.243], [4.52, 7.384, 13.011], [3.45, 5.756, 11.114], [7.089, 6.379, 16.079], [3.967, 2.899, 16.595], [2.891, 6.798, 17.73], [5.177, 10.348, 14.866], [6.382, 10.508, 17.497], [10.051, 3.195, 12.476], [2.215, 3.901, 14.48], [9.725, 1.105, 13.608], [7.616, 1.247, 15.27], [2.799, 8.876, 18.952], [4.983, 8.004, 15.306], [10.539, 6.905, 13.679], [3.039, 0.323, 11.418], [2.879, -0.39, 14.267], [7.206, 4.753, 14.076]]}, "notes_on_the_results": {"known_limit": "Where our DFT code holds a lanthanide's 4f shell in the core, it uses pslibrary's PAW files with an added f projector. That projector was set by agreement with VASP, so a repeat in VASP isn't wholly independent. "}, "run_times": ["melt and quench of 2 cells with the learned potential PET-MAD, 64 runs (161 atoms): 2,069 to 5,123 s each on 4 vCPUs (AMD EPYC, Intel Xeon).", "r²SCAN relaxation in our DFT code, 127 runs (161 atoms): 134 to 1,292 s each on 16 vCPUs (AMD EPYC, Intel Xeon).", "HSE06 single point in our DFT code, 4 runs (161 atoms): 418 to 782 s each on 16 vCPUs (AMD EPYC, Intel Xeon)."]}